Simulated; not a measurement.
{"material": "A free film of polar orthorhombic (Pca2₁) Hf0.5Zr0.5O2 with (101) faces, 8 layers of cations thick, at +3% biaxial strain, bare", "series": ["A free film of polar orthorhombic (Pca2₁) Hf0.5Zr0.5O2 with (101) faces, 8 layers of cations thick, bare. What changes is the strain.", "A free film of a compound in the phase polar orthorhombic (Pca2₁) with (101) faces, 8 layers of cations thick, at +3% biaxial strain, bare. What changes is the compound.", "A free film of Hf0.5Zr0.5O2 with faces that come from the fluorite cube's {110}, 8 layers of cations thick, at +3% biaxial strain, bare. What changes is the phase and its face.", "A free film of polar orthorhombic (Pca2₁) Hf0.5Zr0.5O2 with (101) faces, 8 layers of cations thick, at +3% biaxial strain. What changes is what cancels the polarisation's bound charge."], "method": "Plane-wave PAW DFT in VASP 6.6.1, with static nuclei and a 600 eV cutoff, on a neutral periodic film of Zr8Hf8O32 with 14 Å of vacuum and a dipole correction. It was cut from the crystal's r²SCAN+rVV10 structure (indexed on a cell of 5.248, 5.039 and 5.061 Å at 90.0°, 90.2° and 90.0°), with a face of 5.190 × 7.523 Å at 90.0°. Hf and Zr fill alternate planes, which cross the film. Energies are on a 2×1 k-mesh that is shifted off Γ. Levels are on a 2×2 one with Γ, which can miss a band's edge, and so are HSE06's energies, as differences from r²SCAN+rVV10's. One-shot HSE06 is HSE06's energy and levels on r²SCAN+rVV10's orbitals, without self-consistency. There is no vibrational energy, substrate or electrode. The learned potential PET-MAD, with an electrostatic term of ours, relaxed 484 arrangements of a face on 1 cut between the layers of cations, with the inside held, and then 22 whole films. It also relaxed 26 starts made from the forms that like films take at another thickness or strain, in a smaller cell or in a like compound, or from its own with Hf and Zr exchanged. With steps from PET-MAD, r²SCAN+rVV10 relaxed 7 structures, and this is the lowest that keeps the phase. The others ended +0.17, -0.24, -0.24, -0.24, -0.24 and -0.59 eV from it. No larger cell was searched, and no other phase unless this film or a like one fell into it. Every atom was free, with no symmetry. The other functionals' values are single points on that structure and on its crystal's. By our own marks, a film keeps its phase if at most a twentieth of its middle layers' bonds break, as few are new, and as vectors they lie within 0.35 Å of the crystal's on average. A bond that moves by over 1.2 Å counts as broken.", "known_errors": ["r²SCAN+rVV10's bare surface energies, as means over Wulff shapes, against 17 measured on oxides, nearly all by calorimetry on powders: 28% off on average (our mark is 25%), and 7 are too large in size; the changes between them are 79% off (mark 50%), and 37 of 49 go the right way. This missed our marks. The measurements disagree too: monoclinic ZrO2 has 3.45 J/m² by its heat of solution (Radha et al., 2009), and 1.93 by that of adsorbing water (Drazin and Castro, 2015).", "r²SCAN+rVV10's shifts of the outer atoms, against 18 from diffraction on TiO2, Al2O3, MgO and ZnO: 64% off on average (our mark is 40%), and 12 are too large in size; 16 of 18 have the right sign. This missed our marks.", "The crystals' ionisation energies in HSE06, one-shot or self-consistent, against 9 from photoemission on oxides and GaN: 7% off on average (our mark is 10%), and 3 are too large in size; the changes between them are 71% off (mark 50%), and 24 of 27 go the right way. This missed our marks.", "A search with twice the effort, from another seed, found a lower form, by over 0.02 J/m², in 0 of 40 bare films that keep their phase. The largest gain was 0.00 J/m², or 0% of their mean surface energy.", "The records give the forms so found, but a film with no such start may have missed as much.", "In PBEsol, Quantum ESPRESSO's energies for each area differ from VASP's by 1.1% on average, in 82 of our bare films.", "On average over the 306 of our bare Hf0.5Zr0.5O2 films that had both, one-shot HSE06 differs from self-consistent HSE06 by 0.2% in the energy for each area, +0.05 eV (+0.6%) in the ionisation energy and +0.13 eV (+2.4%) in the gap."], "doubts": ["Some of these results are doubtful; see the notes after them."], "thickness_at_the_crystal's_density_nm": 1.42, "r²SCAN+rVV10_phase": "Of the 81 bonds that its middle has as cut, it has broken 1, and it has made 2 new. As vectors they lie 0.25 Å from the crystal's. The coordination there is 6.4. So it keeps its phase. It is only metastable, as another film that was found lies 0.59 eV a cell (37 meV per cation) lower in r²SCAN+rVV10, at the same lattice. Of the 81 bonds that that one's middle has as cut, it has broken 15, and it has made 9 new. As vectors they lie 0.69 Å from the crystal's. The coordination there is 6.6. So it has left its phase, as it was cut. Of the compound's crystals that we calculated, each turned and strained to fit, the nearest to its middle is polar orthorhombic (Pca2₁), with the atoms a root-mean-square 0.12 Å off, and the next is non-polar orthorhombic (Pbcn), at 0.37 Å. So it may be the same phase turned or shifted.", "energies": {"about": "The film's energy over that of its crystal under the same strain, for the area of its two faces, so it's their mean.", "excess_energy_J_per_m2": {"r²SCAN+rVV10": 1.986, "r²SCAN": 1.753, "PBEsol": 1.612, "LDA": 1.789, "one-shot HSE06": 1.59, "HSE06": 1.585, "spread_as_percent_of_the_main_value": 20}, "the_compound's_usual_phase": "monoclinic (P2₁/c)", "the_film's_energy_over_that_phase's_crystal_meV_per_cation": {"r²SCAN+rVV10": 707.7, "r²SCAN": 640.6, "PBEsol": 610.9, "LDA": 685.3, "one-shot HSE06": 611.8, "HSE06": 610.2}, "its_own_crystal's_part_of_that_meV_per_cation": {"r²SCAN+rVV10": 102.6, "r²SCAN": 106.5, "PBEsol": 119.9, "LDA": 140.4, "one-shot HSE06": 127.4, "HSE06": 127.5}}, "r²SCAN+rVV10_stress": {"about": "The film's stress beyond its crystal's, as the mean of its two faces. It's positive where a face would shrink, and x is along the cell's first axis.", "excess_stress_N_per_m": {"xx": -5.55, "yy": -2.2, "xy": -0.06}, "the_crystal's_own_GPa": {"xx": 11.35, "yy": 6.68, "xy": 0.04}}, "r²SCAN+rVV10_polarisation": {"the_crystal's_bound_charge_by_formal_charges": "0.70 e on each face of the cell (29 μC/cm²), positive on the bottom", "cations'_mean_shift_against_the_anions_along_x_y_and_the_normal_A": {"in_the_crystal": [0.0, -0.18, -0.155], "in_the_film's_middle": [-0.012, -0.111, -0.012]}, "about_that_shift": "The film's is the crystal's, plus the mean change in each middle cation's offset from the centre of the 8 anions that are its nearest in the unstrained crystal.", "that_shift_in_the_middle_along_the_crystal's_as_percent_of_it": 39}, "levels_eV": {"the_top's_vacuum_over_the_bottom's": {"r²SCAN+rVV10": 1.07, "r²SCAN": 1.08, "PBEsol": 0.97, "LDA": 0.97, "HSE06": 1.15}, "about_the_edges": "Against the vacuum beside each face. The film's own edges are its last filled and first empty levels, wherever in the film they lie. The crystal's edges are those of the bulk, placed by the mean potential at the middle layers' cations, so they leave out surface states and confinement.", "the_film's_own_edges": {"r²SCAN+rVV10": {"top": {"ionisation_energy": 6.37, "electron_affinity": 2.93}, "bottom": {"ionisation_energy": 5.3, "electron_affinity": 1.85}, "gap": 3.44}, "one-shot HSE06": {"top": {"ionisation_energy": 7.12, "electron_affinity": 2.5}, "bottom": {"ionisation_energy": 6.05, "electron_affinity": 1.42}, "gap": 4.62}, "HSE06": {"top": {"ionisation_energy": 7.07, "electron_affinity": 2.64}, "bottom": {"ionisation_energy": 5.92, "electron_affinity": 1.49}, "gap": 4.43}}, "the_crystal's_edges": {"r²SCAN+rVV10": {"top": {"ionisation_energy": 6.94, "electron_affinity": 2.51}, "bottom": {"ionisation_energy": 5.87, "electron_affinity": 1.43}, "gap": 4.44}, "one-shot HSE06": {"top": {"ionisation_energy": 7.68, "electron_affinity": 2.02}, "bottom": {"ionisation_energy": 6.61, "electron_affinity": 0.94}, "gap": 5.66}, "HSE06": {"top": {"ionisation_energy": 7.67, "electron_affinity": 2.1}, "bottom": {"ionisation_energy": 6.51, "electron_affinity": 0.95}, "gap": 5.57}}}, "r²SCAN+rVV10_structure": {"about": "Coordinations are Hoppe's effective ones, with their weighted bond lengths. An anion's charge is Bader's, with its hydrogens'. A face's anions are those down to 1.2 Å under its outer layer of cations.", "space_group_within_0.05_A": "P1", "its_cut_leaves_two_like_faces": false, "the_crystal": {"coordination": 6.5, "bond_A": 2.148, "bader_charge_e": 2.68, "anions": ["4 O on 3 cations at 2.12 Å, -1.33 e", "4 O on 4 cations at 2.22 Å, -1.35 e"]}, "layers_of_cations_from_the_top": {"coordination": [4.7, 5.6, 6.6, 6.5, 6.2, 6.4, 6.3, 4.8], "bond_A": [2.041, 2.093, 2.153, 2.145, 2.127, 2.132, 2.131, 2.039], "bader_charge_e": [2.58, 2.64, 2.68, 2.67, 2.67, 2.66, 2.65, 2.56]}, "spacings_between_them_A": [1.611, 1.774, 1.745, 1.81, 1.63, 2.067, 1.242], "their_changes_from_the_crystal's_percent": [-9.2, 0.0, -1.6, 2.0, -8.1, 16.6, -30.0], "each_face's_anions_and_any_foreign_ones_inside": {"top": ["3 O on 2 cations at 1.98 Å, -1.24 e", "1 O on 3 cations at 2.17 Å, -1.34 e"], "bottom": ["2 O on 2 cations at 2.01 Å, -1.27 e", "2 O on 3 cations at 2.12 Å, -1.33 e"]}, "cell_A": [[5.19, 0.0, 0.0], [0.0, 7.523, 0.0], [0.0, 0.0, 27.2]], "fractional_positions": {"O": "0.8025 0.9774 0.7433; 0.5592 0.4760 0.7221; 0.0559 0.5732 0.7198; 0.3396 0.0680 0.7159; 0.9213 0.2106 0.6621; 0.4797 0.7495 0.6607; 0.9611 0.8149 0.6511; 0.4476 0.2775 0.6458; 0.9956 0.5002 0.6063; 0.5067 0.9857 0.5939; 0.5061 0.5385 0.5849; 0.0203 0.0823 0.5789; 0.0411 0.7629 0.5423; 0.4741 0.2459 0.5303; 0.9433 0.3584 0.5200; 0.5301 0.7876 0.5193; 0.9849 0.0194 0.4718; 0.5103 0.5003 0.4659; 0.4857 0.0400 0.4555; 0.0519 0.6202 0.4548; 0.0398 0.2949 0.4179; 0.4866 0.7503 0.3996; 0.5279 0.2970 0.3906; 0.9406 0.8746 0.3861; 0.9708 0.5478 0.3436; 0.4910 0.0170 0.3376; 0.0226 0.1445 0.3276; 0.4686 0.5405 0.3272; 0.9759 0.8192 0.2792; 0.4568 0.7959 0.2653; 0.4415 0.2541 0.2643; 0.9169 0.4100 0.2567", "Zr": "0.7627 0.7371 0.7158; 0.2206 0.0226 0.6492; 0.7550 0.2837 0.5909; 0.2418 0.5309 0.5264; 0.7560 0.7905 0.4563; 0.2106 0.0631 0.3999; 0.7152 0.3093 0.3162; 0.1739 0.5815 0.2777", "Hf": "0.6530 0.2127 0.7146; 0.2733 0.5206 0.6628; 0.7335 0.7577 0.5906; 0.2788 0.0033 0.5269; 0.7167 0.2658 0.4638; 0.2794 0.5129 0.4004; 0.6943 0.7758 0.3321; 0.2631 0.0266 0.2792"}}, "notes_on_the_results": {"doubts": ["By formal charges, the crystal's polarisation and any moved ions leave over 11 μC/cm² on each face. So its energy and stress include those of the field and the changed polarisation throughout it, and aren't its faces' own.", "Any faces with which it leaves its phase are passed over, so its faces needn't be those that it has at other thicknesses.", "It may be partway to the tetragonal (P4₂/nmc) phase, whose crystal, turned and evenly strained, fits its middle better than its own does: the atoms are a root-mean-square 0.30 Å off, against 0.33.", "No barrier towards the lower film was calculated, so this one may only rest on a shoulder on the way there."]}, "run_times": ["a crystal's r²SCAN+rVV10 relaxation in VASP, with steps from PET-MAD, 6 runs (12 to 24 atoms): 246 to 776 s each on 16 vCPUs (AMD EPYC, Intel Xeon).", "a search of the faces with the learned potential PET-MAD, 2 runs (48 atoms): 258 to 374 s each on 16 vCPUs (AMD EPYC).", "a film's r²SCAN+rVV10 relaxation in VASP, with steps from PET-MAD, 7 runs (48 atoms): 491 to 1,834 s each on 16 vCPUs (AMD EPYC, Intel Xeon).", "relaxations with the learned potential PET-MAD, 4 runs (48 atoms): 80 to 139 s each on 8 vCPUs (AMD EPYC, Intel Xeon).", "a film's single points in VASP, in r²SCAN+rVV10, r²SCAN, PBEsol and the LDA, with Bader's charges by critic2 (48 atoms): 622 s on 16 vCPUs (AMD EPYC).", "a film's one-shot HSE06 single point in VASP, after one in r²SCAN+rVV10 (48 atoms): 822 s on 16 vCPUs (AMD EPYC).", "a film's HSE06 single point in VASP, after one in r²SCAN+rVV10 (48 atoms): 4,556 s on 32 vCPUs (AMD EPYC).", "a crystal's single points in VASP, in r²SCAN+rVV10, r²SCAN, PBEsol and the LDA, with Bader's charges by critic2, 2 runs (12 atoms): 143 to 230 s each on 8 vCPUs (AMD EPYC, Intel Xeon).", "a crystal's one-shot HSE06 single point in VASP, after one in r²SCAN+rVV10, 4 runs (12 atoms): 161 to 288 s each on 8 vCPUs (AMD EPYC, Intel Xeon).", "a crystal's HSE06 single point in VASP, after one in r²SCAN+rVV10, 4 runs (12 atoms): 929 to 1,387 s each on 32 vCPUs (AMD EPYC).", "a crystal's single points in VASP, in r²SCAN+rVV10, r²SCAN, PBEsol and the LDA, with Bader's charges by critic2, 2 runs (12 atoms): 169 to 322 s each on 16 vCPUs (AMD EPYC)."]}